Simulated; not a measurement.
{"formula": "Ni3Al2B2", "space_group": "Cmmm", "property": "Bader charges", "method": {"name": "r²SCAN, with Bader's analysis of the density", "program": "our DFT code", "known_error": "In our tests on over 100 crystals, our DFT code's and VASP's mean charges of an element differed by 0.01 e in the median, and by about 0.3 e at most, in perchlorates, where our DFT code's match a calculation with all the electrons."}, "notes": ["Sites are numbered by element in the order of the structure's list, and are given only where an element's atoms differ by 0.05 e or more.", "A Bader charge is not an oxidation state: in a salt it's usually smaller, and in an alloy it also counts how the atoms share the space.", "Our own script averages the atoms' charges, and gives any maximum of the density on a bond between two like atoms of a non-metal or metalloid to those atoms.", "Electrons between the atoms, as in an electride, count as an atom's unless the density has a maximum there."], "values": {"mean_charges_e": {"Ni": -0.87, "Al": 1.88, "B": -0.57}, "charges_of_unlike_sites_e": {"Ni1": -2.22, "Ni2": -0.2}, "mean_basin_volumes_Å3": {"Ni": 13.8, "Al": 5.9, "B": 8.0}}, "structure": {"cell": {"a": 2.937, "b": 16.781, "c": 2.809}, "sites": [["Ni", "2a", 0, 0, 0], ["Ni", "4i", 0, 0.1806, 0], ["Al", "4j", 0, 0.4165, 0.5], ["B", "4j", 0, 0.2778, 0.5]], "relaxed_in": "r²SCAN", "starting_structure": "a calculated one from the Alexandria database"}, "ground_state": {"method": "r²SCAN", "program": "our DFT code", "energy_above_hull_meV_per_atom": 82, "magnetic_order": "none"}, "run_times": {"this_property": ["Our DFT code, r²SCAN single point with Bader charges (7 atoms, 1,248 k-points): 39 s on 4 vCPUs (Intel Xeon)."]}}